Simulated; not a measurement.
{"formula": "Ta6WMo5", "space_group": "Immm", "property": "Bader charges", "method": {"name": "r²SCAN, with Bader's analysis of the density", "program": "our DFT code", "known_error": "In our tests on over 100 crystals, our DFT code's and VASP's mean charges of an element differed by 0.01 e in the median, and by about 0.3 e at most, in perchlorates, where our DFT code's match a calculation with all the electrons."}, "notes": ["Sites are numbered by element in the order of the structure's list, and are given only where an element's atoms differ by 0.05 e or more.", "A Bader charge is not an oxidation state: in a salt it's usually smaller, and in an alloy it also counts how the atoms share the space.", "Our own script averages the atoms' charges, and gives any maximum of the density on a bond between two like atoms of a non-metal or metalloid to those atoms.", "Electrons between the atoms, as in an electride, count as an atom's unless the density has a maximum there.", "The values leave out spin–orbit coupling."], "values": {"mean_charges_e": {"Ta": 0.58, "W": -0.84, "Mo": -0.53}, "charges_of_unlike_sites_e": {"Mo1": -0.51, "Mo2": -0.51, "Mo3": -0.57}, "mean_basin_volumes_Å3": {"Ta": 15.3, "W": 19.4, "Mo": 17.6}}, "structure": {"cell": {"a": 4.548, "b": 6.432, "c": 13.645}, "sites": [["Ta", "4g", 0, 0.2508, 0], ["Ta", "8l", 0, 0.2496, 0.333], ["W", "2b", 0, 0.5, 0.5], ["Mo", "2c", 0.5, 0.5, 0], ["Mo", "4i", 0, 0, 0.1661], ["Mo", "4j", 0.5, 0, 0.3331]], "relaxed_in": "r²SCAN", "starting_structure": "a calculated one from the Alexandria database"}, "ground_state": {"method": "r²SCAN", "program": "our DFT code", "energy_above_hull_meV_per_atom": 3, "magnetic_order": "none"}, "run_times": {"this_property": ["Our DFT code, r²SCAN single point with Bader charges (12 atoms, 480 k-points): 26 s on 16 vCPUs (AMD EPYC)."]}}